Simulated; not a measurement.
{"step": "MoN(PF3)* → Mo(PF3)* + N*", "face": "β-Mo₂N(001)", "about": "Part of a network of reactions for the thermal atomic layer deposition of Mo2N on itself. The slab was cut from the crystal at rev-vdW-DF2's lattice (a = 4.244, c = 7.987 Å), and is 10.3 Å thick, with its lowest 67% of atoms held and Mo and N outermost. In rev-vdW-DF2 it had the lowest surface energy of 12 endings with the film's own formula, of 8 low-index faces that aren't polar, each in its smallest cell. In rev-vdW-DF2's tests of this slab with Cl, CO and an adatom, a finer k-mesh than the energies' moved an energy of adsorption by up to 0.03 eV (1.3%), a wider cell (where the site was the same) by 0.01 eV (0.4%), and more held layers by 0.01 eV (0.6%), where the percentages are of those energies' mean size. In rev-vdW-DF2 3.5% of the bulk crystal's phonon modes are imaginary, down to 125i cm⁻¹, so it may distort, though this slab didn't. By that functional's static energies this ending would take up more N wherever the film is stable, so a lone fragment here binds to a face that would probably be partly covered. Vibrations are taken on a rigid slab, so by the reduced mass the stretch of a bond to one of its N, other than H's, can be a quarter or more too low. The film is taken to be this form of the crystal, though it may grow in another, or be amorphous.", "method": "Plane-wave PAW DFT in our DFT code. rev-vdW-DF2 made the structures and vibrations, from starts that learned potentials proposed, and r²SCAN+rVV10, optB88-vdW and RPBE are single points on those structures. optB88-vdW is close kin to rev-vdW-DF2, so their agreement shows little, and RPBE has no dispersion, so it binds large fragments too weakly. A star marks what is adsorbed. Each fragment is alone in its cell on a clean face, where a film that grows is crowded and rough. Energies are electronic, with no zero-point energy unless they say so. The slab is Mo72N36, with its lowest 72 atoms held, in a cell of 1.08 nm² by 27.5 Å, with a dipole correction. Its k-mesh is 2×2 shifted for structures and 3×3 shifted for energies, which are extrapolated from a Gaussian smearing of 0.2 eV. Each energy had a search for lower electronic states. rev-vdW-DF2's also tested for a magnet, and the other methods have spin only where it found one. Wavenumbers are with the slab held still, so by the reduced mass the stretch of a bond to one of its atoms is too low, by up to about half where that atom is much the lighter. Reactants and products are each at their lowest found, and apart, from runs that aren't among those timed here. Atoms count as bonded within 1.22 times the sum of their covalent radii plus 0.1 Å, and hollows of different stacking aren't told apart.", "search": "The learned potential PET-MAD began 18 scans and 40 guesses with the bonds half made, and refined the lowest, which it also tried at 24 other places. Another learned potential climbed from 32 copies of the lowest tops. DFT tried 3 of the lowest paths, and a lower one may exist. Moves between sites and conformers are taken to be faster than the step. One calculator jumped between all these structures, which is the likely cause of any warning on its trajectory's energy.", "known_errors": ["Against 15 barriers of small molecules on Ru, Rh, Ir and NiAl, derived from measurements (three are those of functionals that match molecular beams, one of them RPBE), the mean absolute error was 0.41 eV (46% of the mean size) in rev-vdW-DF2, 0.50 (55%) in r²SCAN+rVV10, 0.35 (39%) in optB88-vdW and 0.16 (18%) in RPBE. On average rev-vdW-DF2 put the 7 from the gas 0.56 eV (77%) too low, the 5 splittings on the surface 0.29 eV (31%) too low and the 3 recombinations 0.28 eV (22%) too high. In rev-vdW-DF2, 29 differences between them of over 0.2 eV (0.87 on average) were 58% off, and 86% had the right sign. So rev-vdW-DF2 missed our pass mark (0.2 eV and 25%, with differences under 50% off and 85% right in sign). RPBE met it. Trends between faces are barely tested. No measured case had a halogen, a precursor or a large ligand, or was on Mo or a silicide.", "In all 26 whole reactions that were checked against tabulated enthalpies (of metal halides, carbonyls and RuO₄), all four methods put the way from the gaseous precursor to the film too far uphill, by a mean 1.6 to 1.9 eV a molecule (47% to 57% of the mean size). Their spread doesn't show this error, and how it's shared among the steps is unknown.", "A random 162 steps were searched again on PET-MAD alone, about three times as hard and from another seed. In rev-vdW-DF2 its top was over 0.1 eV lower (about 14% of a typical barrier) in 24, and that much higher in 11. Only 10 of the lower ones were converged saddles that lead to the products, and those were at most 0.5 eV lower.", "As a test of the program alone, VASP made r²SCAN+rVV10 single points on the same structures for 1099 steps of smaller fragments without spin. Its barriers differed from our DFT code's by a mean 0.004 eV (0.6% of their mean size), and by at most 0.03."], "outcome": "The top is a saddle that was converged on DFT's forces, with a negative curvature along its mode. DFT relaxations from its two sides gave the structures before and after it. Those could stop at 0.05 eV/Å, so either may be a shelf and no true minimum.", "top_above_the_reactants_eV": {"rev-vdW-DF2": 0.85, "r²SCAN+rVV10": 0.89, "optB88-vdW": 0.86, "RPBE": 0.99, "range": "0.14 eV, 16% of their mean size (0.04 eV without RPBE)"}, "reaction_energy_eV": {"rev-vdW-DF2": 0.07, "r²SCAN+rVV10": 0.16, "optB88-vdW": 0.1, "RPBE": 0.11, "range": "0.09 eV, 82% of their mean size (0.09 eV without RPBE)", "signs": "agree"}, "rates": {"about": "By transition-state theory, at kT/h over the highest in free energy of the top and the two sides, with no tunnelling, diffusion or count of equivalent paths. Where two fragments meet, a constant is per site, and is to be multiplied by both coverages. The adsorbate's atoms vibrate harmonically on a rigid slab, with imaginary modes and those under 50 cm⁻¹ raised to that, which understates the entropy of what is loosely bound.", "°C": [200, 300, 400], "forward": {"rev-vdW-DF2_zero_point_change_to_the_top_eV": -0.04, "rev-vdW-DF2_prefactor_over_the_top_at_300_°C_per_s": "2.8e+12", "log10_rate_constant_per_s": {"rev-vdW-DF2": [3.8, 5.3, 6.4], "r²SCAN+rVV10": [3.4, 5.0, 6.1], "optB88-vdW": [3.7, 5.3, 6.4], "RPBE": [2.3, 4.1, 5.4], "range": [1.5, 1.2, 1.0], "range_without_RPBE": [0.4, 0.3, 0.3]}}, "backward": {"rev-vdW-DF2_zero_point_change_to_the_top_eV": -0.01, "rev-vdW-DF2_prefactor_over_the_top_at_300_°C_per_s": "5.3e+11", "log10_rate_constant_per_s": {"rev-vdW-DF2": [3.5, 5.0, 6.0], "r²SCAN+rVV10": [4.1, 5.4, 6.4], "optB88-vdW": [3.8, 5.2, 6.2], "RPBE": [2.5, 4.1, 5.3], "range": [1.6, 1.3, 1.1], "range_without_RPBE": [0.6, 0.4, 0.4]}}}, "in_rev-vdW-DF2": {"apart": {"MoN(PF3)*": "Mo to 4 Mo; P to 1 Mo; N to 2 Mo", "Mo(PF3)*": "Mo to 5 Mo; P to 2 Mo; F to 1 Mo", "N*": "N to 4 Mo"}, "along_the_path": {"before": {"eV_against_the_top_on_the_structures_mesh": -0.16, "parting_Mo1–N6_Å": 2.08, "bonded": "Mo to 3 Mo and 1 N; F to 1 Mo (×2); N to 3 Mo"}, "top": {"eV_against_the_top_on_the_structures_mesh": 0.0, "parting_Mo1–N6_Å": 2.69, "bonded": "Mo to 3 Mo and 1 N; F to 1 Mo (×2); N to 4 Mo"}, "after": {"eV_against_the_top_on_the_structures_mesh": -0.18, "parting_Mo1–N6_Å": 3.43, "bonded": "Mo to 2 Mo and 1 N; F to 1 Mo (×2); N to 5 Mo"}}, "at_the_top": {"bonds_to_the_slab_Å": {"Mo1–N(s)": [2.08], "Mo1–Mo(s)": [2.27, 2.81, 3.02], "F4–Mo(s)": [2.31], "F5–Mo(s)": [2.39], "N6–Mo(s)": [2.08, 2.16, 2.25, 2.25]}, "own_bonds_Å": {"Mo1–P3": 2.27, "F2–P3": 1.6, "P3–F4": 1.71, "P3–F5": 1.69}, "bader_charge_e": -1.41, "bader_charges_e": {"Mo1": 0.48, "F2": -0.79, "P3": 1.75, "F4": -0.79, "F5": -0.8, "N6": -1.26}, "work_function_eV": {"clean": 4.15, "with_it": 4.43}, "d_band_centre_of_the_bonded_atoms_when_clean_eV": -0.31, "largest_move_of_a_slab_atom_Å": 0.31, "wavenumbers_cm-1": "30i 72 105 131 136 157 180 211 243 266 315 322 353 404 472 487 537 763", "structure_Å": "Mo1 0.00 0.00 1.58; F2 2.54 0.44 3.92; P3 2.10 0.34 2.38; F4 3.38 -0.74 2.01; F5 3.16 1.60 1.99; N6 -0.80 -2.40 0.65; Mo(s) 0.77 -1.07 -0.27; N(s) -1.02 0.76 -0.06; Mo(s) -2.18 -1.09 -0.21; Mo(s) 0.71 2.04 -0.22; Mo(s) 3.70 -0.95 -0.27; Mo(s) 3.66 2.02 -0.32; Mo(s) -2.27 -3.84 -0.24; Mo(s) 0.48 -3.88 -0.25"}}, "notes_on_the_results": {"doubts": ["MoN(PF3)* has a ligand that touches its Mo only by another atom than the usual P, which is 3.33 Å away."]}, "run_times": ["a search for a fragment's poses with the learned potential PET-MAD (114 atoms): 1,669 s on 16 vCPUs (Intel Xeon).", "a search for a step's saddles with the learned potential PET-MAD (114 atoms): 2,273 s on 16 vCPUs (AMD EPYC).", "rev-vdW-DF2 search for a saddle and its ends in our DFT code, with the learned potential PET-MAD choosing the steps (114 atoms): 1,172 s on 16 vCPUs (AMD EPYC).", "rev-vdW-DF2 relaxation of a slab in our DFT code (108 atoms): 56 s on 16 vCPUs (AMD EPYC).", "rev-vdW-DF2 single point on a slab in our DFT code, with a search for lower electronic states, 3 runs (108 to 114 atoms): 31 to 1,487 s each on 16 vCPUs (AMD EPYC, Intel Xeon).", "r²SCAN+rVV10 single point on a slab in our DFT code, with a search for lower electronic states, 2 runs (108 to 114 atoms): 227 to 253 s each on 16 vCPUs (AMD EPYC).", "optB88-vdW single point on a slab in our DFT code, with a search for lower electronic states, 2 runs (108 to 114 atoms): 95 to 105 s each on 16 vCPUs (AMD EPYC, Intel Xeon).", "RPBE single point on a slab in our DFT code, with a search for lower electronic states, 2 runs (108 to 114 atoms): 93 to 122 s each on 16 vCPUs (AMD EPYC, Intel Xeon).", "searches for saddles and their ends with a learned potential, and not DFT (114 atoms): 28 s on one shared H100.", "rev-vdW-DF2 force constants of an adsorbate by finite differences in our DFT code (114 atoms): 755 s on 16 vCPUs (AMD EPYC)."]}